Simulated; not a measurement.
{"formula": "Zn3In2S6", "space_group": "P3m1", "property": "surface energy and band edges", "of": {"face": "(1 0 -1 1)", "terminations": ["half a plane of S, with S at 0.60 Å and S at 1.06 Å beneath it as cut", "half a plane of S, with Zn at 0.19 Å, Zn at 0.44 Å, S at 0.59 Å and S at 1.11 Å beneath it as cut"]}, "method": {"name": "r²SCAN+rVV10 on a slab", "program": "dft"}, "notes": ["The cut leaves half of one plane on each side, and a face that ends in a whole plane can have very different values.", "The cut breaks 6.3 Zn–S (2.31 to 2.43 Å) and 4.9 In–S (2.45 to 2.67 Å) bonds per nm², for the two new faces together.", "The slab's two sides differ, so its energy and stress are their means, and any pair of numbers is in the order of the terminations.", "The slab is bare and stoichiometric. A learned potential (PET-OMat) chose its cut."], "caution": "Some of these results are doubtful; see the notes after them.", "values": {"mean_surface_energy_J_per_m2": null, "ionisation_energy_eV": null, "electron_affinity_eV": null}, "structure": {"cell": {"a": 3.859, "c": 18.157}, "sites": [["Zn", "1a", 0, 0, 0], ["Zn", "1a", 0, 0, 0.4221], ["Zn", "1b", "1/3", "2/3", 0.5892], ["In", "1b", "1/3", "2/3", 0.1845], ["In", "1c", "2/3", "1/3", 0.7957], ["S", "1a", 0, 0, 0.2401], ["S", "1a", 0, 0, 0.556], ["S", "1a", 0, 0, 0.8764], ["S", "1b", "1/3", "2/3", 0.0461], ["S", "1b", "1/3", "2/3", 0.3847], ["S", "1b", "1/3", "2/3", 0.7232]], "relaxed_in": "r²SCAN+rVV10", "starting_structure": "a calculated one from the Materials Project", "slab": {"atoms": 132, "thickness_A": 19.7, "surface_cell": {"a": 7.72, "b": 18.56, "gamma": 84.0}}}, "ground_state": {"method": "r²SCAN+rVV10", "program": "dft", "energy_above_hull_meV_per_atom": 78, "magnetic_order": "none"}, "notes_on_the_results": {"notes": ["As cut, the slab seems to have an electric field inside, from a polar cut or from charge that passes between its sides, and it wasn't relaxed. Another termination of this face needn't have one. Such a field tilts a slab's levels, and makes its energy depend on its thickness. So its figures are unreliable, and none is given as a value.", "The remaining notes are on the crystal's structure and ground state.", "In r²SCAN+rVV10, a gap as narrow as this crystal's is often half the real one, or less."], "on_the_method": {"known_error": "None applies, since it gives no value."}}, "run_times": {"this_property": ["The learned potential PET-OMat, first guess at the structure, which DFT may not use (11 atoms): 9 s on 4 vCPUs (AMD EPYC).", "The learned potential PET-OMat, screening and relaxations of candidate slabs, 6 runs (at most 128 atoms): from 60 s (1 face) to 4.2 min (14 faces) on 16 vCPUs, summing to 13 min.", "r²SCAN+rVV10 single point, 36 runs: from 9 s (22 atoms, 64 k-points, cell with vacuum) to 14 min (132 atoms, 21 k-points, cell with vacuum) on 16 vCPUs (AMD EPYC), summing to 91 min.", "r²SCAN+rVV10 single point, 4 runs (11 atoms): from 9 s (128 k-points) to 41 s (176 k-points) on 4 vCPUs (AMD EPYC), summing to 1.9 min.", "r²SCAN+rVV10 relaxation in a fixed cell, 7 runs (cell with vacuum): from 59 s (66 atoms, 8 k-points, 5 steps) to 5.0 min (99 atoms, 8 k-points, 18 steps) on 16 vCPUs (AMD EPYC), summing to 20 min.", "r²SCAN+rVV10 single point with band energies, 3 runs (99 atoms, bands at 11 k-points, cell with vacuum): from 2.5 min (10 k-points) to 6.0 min (27 k-points) on 16 vCPUs (AMD EPYC), summing to 12 min.", "r²SCAN+rVV10 single point with band energies, 2 runs (11 atoms, bands at 1 k-point): 10 s (98 k-points) and 10 s (144 k-points) on 4 vCPUs (AMD EPYC).", "HSE06 single point with band energies (11 atoms, 98 k-points, bands at 1 k-point): 70 s on 16 vCPUs (Intel Xeon).", "HSE06 single point (66 atoms, 6 k-points, cell with vacuum): 9.0 min on 16 vCPUs (AMD EPYC).", "Together these used 39 vCPU-hours.", "These runs were for 10 cuts of its faces together."]}}